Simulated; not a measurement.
{"formula": "BaV2O5(SeO3)", "space_group": "Pnma", "property": "relaxed structure and ground state", "method": {"name": "AM05", "program": "VASP 6.6.1", "in_general": "The crystal is relaxed with density functional theory in VASP, a plane-wave PAW code, using AM05, a GGA functional, with spin. DFT starts from a learned potential's guess (PET-MAD or PET-OMat) where that lies near the starting structure, and from the starting structure too where the guess goes far. A few collinear magnetic orders are tried wherever a moment survives, and the relaxation keeps the starting symmetry unless such an order lowers it. All this is at 0 K, for perfectly ordered crystals, without zero-point energy, spin–orbit coupling, a Hubbard U or long-range dispersion forces. VASP gives the energies, forces and stresses, and our own optimiser moves the atoms and the cell, with the stress corrected for the finite cutoff."}, "values": {"volume_Å3_per_atom": 14.4, "density_g_per_cm3": 4.29, "band_gap_eV": 1.88, "least_direct_gap_eV": 1.91, "magnetic_order": "none"}, "structure": {"cell": {"a": 14.167, "b": 5.363, "c": 9.096}, "sites": [["Ba", "4c", 0.0799, 0.25, 0.2076], ["V", "4c", 0.2875, 0.25, 0.4487], ["V", "4c", 0.3364, 0.25, 0.0398], ["Se", "4c", 0.1046, 0.25, 0.7878], ["O", "4c", 0.2738, 0.25, 0.1957], ["O", "4c", 0.3046, 0.25, 0.6213], ["O", "4c", 0.4479, 0.25, 0.0855], ["O", "4c", 0.4881, 0.25, 0.734], ["O", "8d", 0.1132, 0.0031, 0.9143], ["O", "8d", 0.1942, 0.0136, 0.4316]], "relaxed_in": "AM05", "starting_structure": "a measured one from the Crystallography Open Database", "before_relaxation": {"space_group": "Pnma", "cell": {"a": 13.929, "b": 5.379, "c": 8.985}, "sites": [["Ba", "4c", 0.0768, 0.25, 0.1924], ["V", "4c", 0.2851, 0.25, 0.4332], ["V", "4c", 0.3419, 0.25, 0.0232], ["Se", "4c", 0.1009, 0.25, 0.779], ["O", "4c", 0.2772, 0.25, 0.18], ["O", "4c", 0.3011, 0.25, 0.6082], ["O", "4c", 0.4542, 0.25, 0.073], ["O", "4c", 0.4826, 0.25, 0.74], ["O", "8d", 0.1099, 0.0047, 0.9034], ["O", "8d", 0.1913, 0.0127, 0.4135]]}}, "measured": ["Measured at an unlisted temperature: a = 13.929 Å, b = 5.379 Å and c = 8.985 Å (Yeon et al., Inorganic Chemistry, 2011; COD 4327889). The relaxed volume is 2.7% larger. In the measured cell, the relaxed fractional coordinates put every atom within 0.17 Å of its measured place."], "notes_on_the_results": {"notes": ["Relaxed BaV₂O₅(SeO₃): space group Pnma, 48 atoms in the primitive cell, 14.40 Å³ per atom, 4.29 g/cm³", "Neighbours: Ba has 12 O at 2.65 to 3.25 Å. V1 has 6 O (1 at 1.59, 4 at 1.84 to 1.98 and 1 at 2.31 Å) [VO₆ octahedron, uneven bonds, angles 82 to 101°]. V2 has 4 O (1 at 1.63, 1 at 1.67 and 2 at 1.78 Å) [VO₄ tetrahedron, angles 105 to 112°]. Se has 3 O (1 at 1.66 and 2 at 1.76 Å) [SeO₃ trigonal pyramid]. O1 has 2 V at 1.67 and 2.31 Å (143° apart) and 1 Ba at 2.75 Å. O2 has 1 V at 1.59 Å and 2 Ba at 3.24 Å. O3 has 1 V at 1.63 Å and 1 Ba at 2.65 Å. O4 has 1 Se at 1.66 Å and 2 Ba at 2.86 Å. O5 has 1 Se at 1.76 Å, 1 V at 1.98 Å (Se–O–V 132°) and 2 Ba at 3.01 and 3.25 Å. O6 has 2 V at 1.78 and 1.84 Å (133° apart) and 1 Ba at 2.89 Å. The shortest V–V distance is 3.31 Å and Ba–V 3.67 Å.", "DFT ends in this structure both from the starting structure and from a learned potential's guess.", "Elemental O couldn't be calculated in AM05, so there is no formation energy.", "Magnetism: no moments survive from a start with parallel spins.", "Band gap (AM05): 1.88 eV, indirect, from the zone-boundary point k = (0, 0.5, 0.5) to Γ. The least direct gap is 1.91 eV, at Γ. Here k is in the reciprocal axes of the conventional cell."]}, "run_times": {"this_calculation": ["The learned potential PET-OMat, first guess at the structure, which DFT may not use (48 atoms): 17 s on 4 vCPUs (AMD EPYC).", "VASP, AM05 single point, 3 runs (48 atoms): from 6.7 min (8 k-points, spin-polarised, light settings) to 12 min (36 k-points) on 32 vCPUs (AMD EPYC), summing to 27 min.", "The learned potential PET-OMat, finite-difference Hessian to precondition DFT's relaxation, 2 runs (48 atoms): 12 s each on 4 vCPUs (Intel Xeon).", "VASP, AM05 relaxation, 2 runs (48 atoms, 6 steps): 10 min (6 k-points) and 62 min (8 k-points) on 32 vCPUs.", "VASP, AM05 single point with band energies (48 atoms, 16 k-points, bands at 57 k-points): 26 min on 32 vCPUs (AMD EPYC).", "Together these used 67 vCPU-hours."]}}